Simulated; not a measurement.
{"material": "amorphous SiO₂/largely crystalline HfO₂ with an oxide layer of 75% Ba and 25% Lu", "family": "dipole layers between amorphous silica and largely crystalline hafnia", "design": {"dopant": "Ba", "codopant": "Lu", "share": 25}, "added_cations_1e14_per_cm2": {"Ba": 5.44, "Lu": 1.81}, "method": "Learned potentials made this structure. NEP89 quenched the two films, and PET-MAD relaxed them, and then, with every mass set to 25 u, melted the middle of the stack at 5000 K, held it at 3200 K for 4.5 ps, cooled it to 1400 K in 9 ps and then to 100 K, and relaxed it. r²SCAN at 500 eV (PAW, Γ point, dipole correction) then relaxed it for up to 12 steps, towards 0.12 eV/Å. Atoms tagged 0 stayed where the potentials put them, and those tagged 2 moved as one body. The undoped stacks' and crystalline oxides' values were calculated beforehand in the DFT code, with the same PAW files. A threshold shift is the vacuum step of a blank, which is the same stack with a layer of HfO₂, less this stack's.", "check_against_measurements": "This method missed its check: for six elements, differences between mean shifts were 0.32 V off, where 0.25 was allowed and predicting no change gives 0.44. That supports a large change's direction, and not its size. The other quantities are unchecked. No measured shift was compared for Ba. No measured shift was compared for Lu.", "limits": "There is no silicon channel, gate metal or fixed charge, and the layer was put at the interface by hand. The potentials have no explicit long-range electrostatics. PET-MAD's energies favour large dipoles more than r²SCAN's do, so it probably exaggerates differences between layers. The slab's free faces can set its gap. The melt's height is fixed by an assumed volume for each oxide, which the added thickness mostly repeats.", "note": "This is one small glass. Its step scatters from glass to glass by 0.6 to 1.2 V, depending on the layer, so only the mean of many is a prediction. A state's shares are as the DFT code divides it among the atoms, and another division would give other shares.", "zero_of_the_shifts": "The blank only adds HfO₂ to HfO₂, which should shift nothing, yet its vacuum step lies 0.26 ± 0.05 V from that of the stack with no layer, for an unknown cause. So the zero of these shifts is unsure by about that much, and those from the blank were mostly more negative than the measured ones.", "threshold_shift_of_all_cells_V": {"mean": -1.091, "standard_error": 0.083, "cells": 128, "mean_from_the_stack_with_no_layer": -0.827}, "r2SCAN": {"vacuum_step_hafnia_less_silica_eV": -0.074, "slab_gap_eV": 3.904, "highest_filled_state_shares": {"Si": 0.0, "O": 0.94, "Hf": 0.04, "Ba": 0.01, "Lu": 0.0}, "lowest_empty_state_shares": {"Si": 0.16, "O": 0.64, "Hf": 0.01, "Ba": 0.18, "Lu": 0.01}, "threshold_shift_V": -1.758, "largest_force_left_eV_per_angstrom": 0.104, "dopants": {"Ba": {"effective_coordination_number": 4.54, "oxygen_bond_angstrom": 2.636, "share_of_its_oxygens_on_Si": 0.48, "share_of_its_oxygens_on_Hf": 0.52}, "Lu": {"effective_coordination_number": 5.44, "oxygen_bond_angstrom": 2.216, "share_of_its_oxygens_on_Si": 0.5, "share_of_its_oxygens_on_Hf": 0.4}}, "Si_O_Si_bridges": 43, "oxygens_on_one_Si": 10, "O_O_bonds": 0}, "structure_from_the_learned_potentials": {"cell_angstrom": [10.5, 10.5, 30.0], "elements": "Si O O O O Si O Si O O O O O O O O Si O O O O Si Si O Si Si Si Si O O O O O O O O O Si O O O Si Si O O O Si O Si Si Si Si O O Si O O O O O O O Si Si O O Si Si O Si O O Hf O O O Hf O O Hf O Hf Hf Hf O O O Hf Hf Hf O O O O O O O O O O O Hf O Hf Hf O O O Hf Hf O Hf O Hf O O O O O Hf Hf O O O O O Hf O O O O Hf Hf O Hf O O O O O O O Hf Hf Ba Lu O O Ba O O O O O Ba Lu Ba O O Ba Ba", "tags": "11111001100110100000000001110111011111111100100110011011011010110000000121211111112121121212121212212222112111111121222221222111221221112222122211111111111111111", "positions_angstrom": [[1.352, 9.677, 11.644], [6.035, 3.739, 11.457], [0.702, 2.64, 20.414], [1.786, 8.142, 11.388], [3.984, 0.042, 10.498], [8.188, 0.898, 7.014], [1.486, 5.811, 5.365], [3.94, 0.367, 12.08], [0.06, 6.355, 12.039], [5.612, 6.841, 7.361], [10.018, 4.666, 8.624], [8.231, 3.253, 10.11], [0.33, 2.236, 14.495], [2.063, 1.444, 7.985], [8.636, 8.949, 10.675], [3.98, 1.221, 6.036], [5.26, 0.381, 6.607], [0.76, 6.857, 7.68], [5.217, 0.581, 8.207], [10.128, 4.132, 6.118], [8.543, 2.496, 7.34], [6.962, 6.324, 8.16], [1.515, 7.2, 6.274], [6.756, 0.891, 6.202], [4.861, 9.972, 9.315], [1.524, 6.54, 11.401], [9.319, 2.14, 10.606], [6.146, 1.023, 17.152], [9.312, 0.175, 6.039], [4.444, 4.228, 13.406], [8.097, 5.358, 11.746], [2.729, 6.005, 12.378], [3.102, 7.544, 6.488], [10.415, 9.803, 12.371], [2.472, 5.078, 14.872], [2.437, 10.414, 12.613], [6.24, 9.384, 9.956], [0.331, 3.151, 13.218], [1.416, 10.421, 10.235], [10.273, 1.673, 9.372], [6.672, 5.463, 9.551], [5.312, 2.985, 12.728], [1.259, 4.335, 6.078], [4.125, 8.691, 8.622], [1.57, 5.821, 9.953], [7.865, 5.227, 7.294], [2.407, 1.551, 6.354], [8.616, 6.787, 13.843], [9.272, 5.758, 12.837], [0.943, 5.465, 8.501], [9.067, 4.085, 7.373], [7.732, 9.154, 9.333], [10.24, 2.692, 11.784], [0.387, 9.993, 7.904], [8.836, 9.975, 11.96], [8.878, 4.46, 18.895], [1.448, 0.438, 5.658], [8.504, 0.908, 11.265], [7.9, 9.699, 13.224], [7.754, 7.709, 8.592], [4.982, 9.99, 12.895], [8.077, 10.421, 8.359], [7.272, 4.431, 10.689], [2.854, 4.68, 13.398], [0.643, 8.482, 5.721], [5.111, 9.277, 6.282], [0.287, 9.986, 6.281], [4.492, 8.036, 7.166], [2.027, 2.975, 5.621], [0.948, 0.635, 8.905], [1.867, 4.512, 7.581], [6.265, 2.229, 13.74], [8.51, 9.79, 23.097], [8.736, 2.839, 20.958], [4.629, 9.784, 24.583], [6.307, 4.627, 18.961], [10.096, 0.929, 20.324], [0.564, 0.421, 18.619], [2.698, 9.446, 17.11], [2.383, 6.417, 18.453], [4.951, 0.94, 16.068], [4.902, 7.986, 20.55], [0.675, 1.029, 24.194], [2.134, 9.747, 19.17], [7.395, 1.042, 22.814], [9.092, 6.291, 20.831], [8.72, 9.765, 20.936], [5.926, 1.036, 24.207], [7.54, 6.316, 19.015], [3.267, 6.274, 23.103], [3.16, 1.15, 19.105], [1.82, 9.776, 24.621], [6.206, 8.104, 18.726], [4.629, 6.278, 24.584], [3.609, 6.264, 20.972], [1.822, 6.274, 24.622], [1.136, 7.83, 19.352], [7.074, 6.29, 24.635], [1.824, 2.775, 24.62], [3.662, 4.591, 18.826], [4.679, 4.534, 22.619], [0.677, 8.027, 24.198], [4.675, 1.032, 22.622], [0.676, 4.527, 24.197], [2.276, 3.07, 19.196], [7.22, 10.376, 16.696], [4.632, 2.786, 24.576], [8.74, 8.171, 18.923], [7.491, 2.926, 19.237], [10.077, 8.177, 20.503], [6.759, 2.506, 17.331], [4.669, 1.004, 20.485], [6.167, 6.374, 20.664], [10.091, 4.423, 20.52], [9.922, 1.041, 22.61], [3.547, 2.883, 20.977], [9.926, 8.035, 22.614], [4.679, 8.026, 22.625], [9.879, 9.79, 24.568], [5.926, 4.536, 24.209], [8.512, 6.29, 23.103], [1.718, 3.054, 17.357], [7.397, 8.038, 22.817], [7.075, 2.788, 24.629], [7.072, 9.788, 24.626], [8.382, 1.048, 19.089], [4.888, 4.641, 20.489], [6.036, 9.784, 20.785], [2.148, 1.027, 22.806], [9.881, 6.285, 24.576], [0.762, 9.835, 20.852], [8.51, 2.791, 23.098], [3.265, 9.778, 23.104], [3.48, 9.792, 20.943], [7.384, 9.76, 19.317], [1.202, 4.982, 19.51], [9.924, 4.538, 22.613], [2.153, 8.025, 22.813], [7.397, 4.543, 22.818], [2.149, 4.526, 22.808], [5.689, 0.46, 18.63], [9.883, 2.786, 24.57], [5.928, 8.034, 24.212], [3.265, 2.778, 23.099], [8.489, 8.162, 16.035], [4.721, 8.588, 17.114], [5.977, 2.632, 20.483], [3.616, 8.096, 19.038], [10.307, 4.357, 16.418], [7.507, 6.177, 17.076], [4.152, 1.958, 12.207], [1.846, 3.591, 12.767], [5.752, 8.526, 15.148], [1.047, 6.47, 17.013], [2.215, 1.154, 15.913], [6.274, 0.119, 14.454], [5.221, 4.64, 16.462], [3.818, 6.708, 16.89], [9.88, 4.462, 13.622], [6.236, 7.587, 12.815], [2.149, 7.533, 15.12]]}, "structure_after_r2SCAN": {"cell_angstrom": [10.5, 10.5, 30.0], "elements": "Si O O O O Si O Si O O O O O O O O Si O O O O Si Si O Si Si Si Si O O O O O O O O O Si O O O Si Si O O O Si O Si Si Si Si O O Si O O O O O O O Si Si O O Si Si O Si O O Hf O O O Hf O O Hf O Hf Hf Hf O O O Hf Hf Hf O O O O O O O O O O O Hf O Hf Hf O O O Hf Hf O Hf O Hf O O O O O Hf Hf O O O O O Hf O O O O Hf Hf O Hf O O O O O O O Hf Hf Ba Lu O O Ba O O O O O Ba Lu Ba O O Ba Ba", "tags": "11111001100110100000000001110111011111111100100110011011011010110000000121211111112121121212121212212222112111111121222221222111221221112222122211111111111111111", "positions_angstrom": [[1.438, 9.687, 11.623], [5.988, 3.836, 11.396], [0.934, 3.087, 20.294], [1.863, 8.162, 11.325], [4.007, 0.091, 10.485], [8.188, 0.898, 7.014], [1.486, 5.811, 5.365], [4.009, 0.434, 12.068], [0.1, 6.385, 11.968], [5.612, 6.841, 7.361], [10.018, 4.666, 8.624], [8.235, 3.279, 10.115], [0.25, 2.201, 14.421], [2.063, 1.444, 7.985], [8.668, 8.999, 10.659], [3.98, 1.221, 6.036], [5.26, 0.381, 6.607], [0.76, 6.857, 7.68], [5.217, 0.581, 8.207], [10.128, 4.132, 6.118], [8.543, 2.496, 7.34], [6.962, 6.324, 8.16], [1.515, 7.2, 6.274], [6.756, 0.891, 6.202], [4.861, 9.972, 9.315], [1.571, 6.564, 11.357], [9.382, 2.216, 10.597], [6.354, 1.395, 17.011], [9.312, 0.175, 6.039], [4.466, 4.295, 13.434], [8.125, 5.394, 11.732], [2.796, 6.018, 12.276], [3.102, 7.544, 6.488], [10.504, 9.787, 12.35], [2.525, 5.39, 14.83], [2.524, 10.411, 12.596], [6.245, 9.379, 9.946], [0.337, 3.198, 13.215], [1.453, 10.452, 10.226], [10.286, 1.695, 9.339], [6.688, 5.487, 9.541], [5.32, 3.086, 12.691], [1.259, 4.335, 6.078], [4.125, 8.691, 8.622], [1.61, 5.825, 9.918], [7.865, 5.227, 7.294], [2.407, 1.551, 6.354], [8.686, 6.88, 13.786], [9.316, 5.817, 12.8], [0.943, 5.465, 8.501], [9.067, 4.085, 7.373], [7.739, 9.155, 9.333], [10.355, 2.837, 11.696], [0.387, 9.993, 7.904], [8.938, 10.017, 11.937], [9.114, 4.874, 18.76], [1.448, 0.438, 5.658], [8.629, 0.967, 11.287], [8.022, 9.767, 13.212], [7.754, 7.709, 8.592], [5.107, 10.109, 12.848], [8.077, 10.421, 8.359], [7.283, 4.471, 10.688], [2.894, 4.808, 13.418], [0.643, 8.482, 5.721], [5.111, 9.277, 6.282], [0.287, 9.986, 6.281], [4.492, 8.036, 7.166], [2.027, 2.975, 5.621], [0.948, 0.635, 8.905], [1.867, 4.512, 7.581], [6.381, 2.371, 13.612], [8.758, 10.246, 22.963], [8.962, 3.283, 20.813], [4.877, 10.24, 24.449], [6.542, 5.064, 18.846], [10.318, 1.384, 20.188], [0.817, 0.908, 18.496], [2.844, 9.821, 16.999], [2.592, 6.86, 18.344], [5.128, 1.176, 15.974], [5.145, 8.426, 20.425], [0.924, 1.485, 24.06], [2.358, 10.184, 19.076], [7.643, 1.498, 22.68], [9.316, 6.734, 20.685], [8.958, 10.211, 20.795], [6.175, 1.492, 24.073], [7.787, 6.747, 18.918], [3.515, 6.73, 22.969], [3.414, 1.587, 18.962], [2.068, 10.232, 24.487], [6.446, 8.522, 18.599], [4.878, 6.734, 24.45], [3.839, 6.71, 20.831], [2.07, 6.73, 24.487], [1.377, 8.265, 19.271], [7.323, 6.746, 24.501], [2.073, 3.231, 24.486], [3.893, 5.026, 18.695], [4.928, 4.99, 22.485], [0.926, 8.483, 24.064], [4.924, 1.488, 22.488], [0.925, 4.983, 24.063], [2.509, 3.5, 19.075], [7.462, 10.786, 16.529], [4.881, 3.242, 24.442], [8.985, 8.608, 18.782], [7.714, 3.355, 19.092], [10.302, 8.62, 20.379], [6.904, 2.901, 17.202], [4.914, 1.435, 20.35], [6.404, 6.814, 20.542], [10.323, 4.858, 20.391], [10.17, 1.497, 22.476], [3.786, 3.336, 20.838], [10.175, 8.491, 22.48], [4.928, 8.482, 22.491], [10.128, 10.246, 24.434], [6.174, 4.992, 24.075], [8.761, 6.746, 22.968], [1.932, 3.484, 17.241], [7.646, 8.494, 22.683], [7.324, 3.244, 24.495], [7.32, 10.244, 24.492], [8.61, 1.483, 18.941], [5.108, 5.078, 20.36], [6.28, 10.222, 20.664], [2.397, 1.483, 22.672], [10.129, 6.741, 24.442], [0.987, 10.292, 20.714], [8.759, 3.247, 22.964], [3.514, 10.234, 22.97], [3.714, 10.24, 20.811], [7.624, 10.183, 19.191], [1.427, 5.411, 19.372], [10.172, 4.994, 22.479], [2.401, 8.481, 22.679], [7.645, 4.999, 22.684], [2.397, 4.982, 22.674], [5.917, 0.834, 18.493], [10.131, 3.242, 24.436], [6.176, 8.49, 24.078], [3.513, 3.234, 22.965], [8.735, 8.514, 15.902], [4.924, 9.041, 17.022], [6.212, 3.051, 20.334], [3.845, 8.543, 18.927], [10.514, 4.782, 16.349], [7.769, 6.569, 16.978], [4.164, 2.031, 12.201], [1.889, 3.65, 12.92], [5.945, 8.77, 15.101], [1.233, 6.938, 16.914], [2.335, 1.518, 15.874], [6.445, 0.325, 14.378], [5.469, 5.092, 16.422], [4.005, 7.137, 16.784], [9.906, 4.527, 13.602], [6.346, 7.713, 12.831], [2.385, 7.905, 15.021]]}, "run_times": ["melt and quench of 2 cells with the learned potential PET-MAD, 64 runs (161 atoms): 1,954 to 5,116 s each on 4 vCPUs (AMD EPYC, Intel Xeon).", "r²SCAN relaxation, 128 runs (161 atoms): 110 to 1,022 s each on 16 vCPUs (AMD EPYC, Intel Xeon).", "HSE06 single point, 4 runs (161 atoms): 421 to 685 s each on 16 vCPUs (AMD EPYC, Intel Xeon)."]}